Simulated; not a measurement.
{"formula": "La9Ru4In5", "space_group": "I4/mmm", "property": "surface energy and work function", "of": {"face": "(1 1 0)", "terminations": ["LaIn3, with 4 La at 2.15 Å beneath it as cut", "4 La, with 2 Ru at 0.54 Å beneath it as cut"]}, "method": {"name": "r²SCAN on a slab", "program": "dft", "known_error": "In our r²SCAN tests, work functions were 0.2 eV too low on average and up to 0.7 (37 faces of 16 crystals), and five elements' mean surface energies within 21% of measurement; compounds' are untested."}, "notes": ["The surface stress is rough: in our test on one face of a metal, it went from 0.8 to 1.9 N/m with the mesh and the thickness.", "The cut breaks 20.2 La–In (3.38 to 3.53 Å), 6.2 La–La (3.94 Å), 3.1 La–Ru (3.79 Å) and 3.1 Ru–In (2.77 Å) bonds per nm², for the two new faces together.", "The slab's two sides differ, so its energy and stress are their means, and any pair of numbers is in the order of the terminations.", "The slab is bare and stoichiometric. A learned potential (PET-OMat) chose its cut and starting positions, from which r²SCAN relaxed it, with its middle held. A reconstruction may have been missed, and no other thickness was tried."], "values": {"mean_surface_energy_J_per_m2": 1.02, "work_function_eV": [3.63, 2.42], "mean_tensile_surface_stress_averaged_over_directions_N_per_m": 0.8, "outer_atoms_move_out_from_slab_middle_A": [{"La": 0.02, "In": -0.11}, {"La": -0.03}]}, "structure": {"cell": {"a": 10.884, "c": 8.368}, "sites": [["La", "2a", 0, 0, 0], ["La", "16n", 0, 0.2788, 0.3011], ["Ru", "8i", 0.3484, 0, 0], ["In", "2b", 0, 0, 0.5], ["In", "8h", 0.2196, 0.2196, 0]], "relaxed_in": "r²SCAN", "starting_structure": "a calculated one from the Open Quantum Materials Database", "slab": {"atoms": 36, "thickness_A": 15.4, "surface_cell": {"a": 8.37, "b": 8.76, "gamma": 61.5}}}, "ground_state": {"method": "r²SCAN", "program": "dft", "energy_above_hull_meV_per_atom": 0, "magnetic_order": "none"}, "notes_on_the_results": {"notes": ["Another cut of this face gives 0.95 J/m²."]}, "run_times": {"this_property": ["The learned potential PET-OMat, first guess at the structure, which DFT may not use (18 atoms): 11 s on 4 vCPUs (AMD EPYC).", "The learned potential PET-OMat, screening and relaxations of candidate slabs, 3 runs (at most 112 atoms): from 80 s (1 face) to 5.7 min (12 faces) on 16 vCPUs (AMD EPYC), summing to 8.9 min.", "r²SCAN relaxation in a fixed cell, 5 runs (cell with vacuum): from 64 s (54 atoms, 16 k-points, 5 steps) to 2.8 min (36 atoms, 25 k-points, 8 steps) on 16 vCPUs (AMD EPYC), summing to 9.2 min.", "r²SCAN single point, 8 runs: from 44 s (54 atoms, 25 k-points, cell with vacuum) to 2.1 min (18 atoms, 400 k-points) on 16 vCPUs (AMD EPYC), summing to 10 min.", "Together these used 7.6 vCPU-hours.", "These runs were for 5 cuts of its faces together."]}}